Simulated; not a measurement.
{"reaction": "[Ga(H₂O)₆]³⁺ + C₃H₆NO₂⁻ ⇌ [Ga(C₃H₆NO₂)(H₂O)₄]²⁺ + 2 H₂O", "what": "Binding of C₃H₆NO₂⁻, to give Ga(III) with 1 × L-alaninate, at a net charge of +2", "ligand": {"name": "L-alaninate", "as_a_neutral_molecule": "C₃H₇NO₂", "SMILES_without_its_movable_protons,_and_with_its_donors_numbered": "[NH2:1][C@@H](C)C([O-:2])=[O:3]"}, "about": "An equilibrium in water at 25 °C and infinite dilution, of the sort that decides what wet etches, cleans and polishes dissolve and keep in solution. A complex here has one central atom, and is given in its lowest form found, with whatever number of bound waters that has. Ions and ligands are crossed to fill series, so many of these species would really precipitate, polymerise or react further, or form too slowly to be seen, and none of that is considered.", "series": ["Binding of C₃H₆NO₂⁻, to give M(III) with 1 × L-alaninate, at a net charge of +2", "Binding of L, with a charge of −1, to give Ga(III) with 1 × L, at a net charge of +2", "Binding of C₃H₆NO₂⁻, to give Ga(III) with n × L-alaninate, at a net charge of +3 − n"], "method": {"solvent": "There are two models of the water, both inside a continuum. The fuller one gives each solute 12 explicit outer waters, beyond any that are bound to its centre. The other has no outer waters. The continuum has no hydrogen bonds, and hydrates small or highly charged ions too weakly, so without outer waters a reaction that neutralises charge is often too favourable by many powers of ten.", "structures": "The learned potential OrbMol-v2, with a cheap continuum and corrections from DFT, searched the number of bound waters, the donors, the protons' places, the shape and the conformation. The lowest forms were then relaxed in B3LYP-D4 by PySCF, in C-PCM water with SMD's radii, with def2-SVP on H to F, def2-TZVP on heavier atoms (less the main groups' f functions), and diffuse functions on N, chalcogens and halogens. They were ranked by their free energy in ωB97M-V, the main method, less 8 kJ/mol for each bound water, which is our estimate of its gain from outer waters. The lowest was given outer waters, as were any close second and any likely form with one or two more bound waters, which may last only among outer ones. The lowest of those was then taken, by that method and the potential's vibrations, or by DFT's own where those were in doubt. It's used in every method. The model with no outer waters uses the form from which that cluster was begun, which needn't be its own lowest. Except under its clusters, a species is described below as it is with no outer waters.", "outer_waters": "The learned potential searched about 250 arrangements of the outer waters on that form, and B3LYP-D4 relaxed the whole of the likeliest cluster in which the solute keeps its protons and ligands. Its vibrations are from one-sided differences of DFT's forces, less the potential's estimate of their anharmonic error. A solute X has the chemical potential of X(H₂O)₁₂, less that of (H₂O)₁₂ at a twelfth of the liquid's concentration. One minimum so stands for the liquid's many arrangements. Bound waters may come off as it relaxes, which leaves more than 12 outer ones, and those further ones are subtracted at water's own chemical potential. The solute's conformation isn't searched again among the waters, so it may keep an inner hydrogen bond that they would really open. A free ligand, or an ion with only water's ligands, usually has the mean of two or three independent searches. Any CCSD(T) value with outer waters is ωB97M-V's, plus what CCSD(T) changes in the reaction without them, in which each proton is for this counted as H₃O⁺ less H₂O. There is none if a species has another form among the waters.", "free_energies": "All methods share the terms for nuclear motion: a rigid rotor with B3LYP-D4's unscaled harmonic vibrations, from differences of its forces, with Grimme's free-rotor entropy for modes under about 100 cm⁻¹. Small imaginary wavenumbers, which waters' nearly free turns often give, count as real. The terms include the spin's multiplicity and the symmetry number, which for a complex and its clusters is that of its donors on the nearest ideal polyhedron, halved if it's chiral and its ligand isn't. A linear complex has the whole molecule's, if that is larger. Other forms, conformers and orbital degeneracy aren't counted. Solutes are at 1 mol/L, and water is the pure liquid.", "energies": "Final energies are single points by PySCF, in the def2-TZVPD basis with density fitting, in SMD's continuum of water at 25 °C, with SMD18's radii for Br and I and at least 2 Å for each metal. Elements past Kr have def2's scalar-relativistic core potentials, and there is no other relativity, no spin–orbit coupling and no counterpoise correction. The second continuum is C-PCM, with 1.2 times the van der Waals radii (1.32 Å for H, and at least 2.4 Å for metals) and no surface tensions. The values in a vacuum are on the same structures. There most ions with two or more negative charges don't bind their last electrons, which only the basis holds in. CCSD(T) is a composite estimate of its basis limit in a vacuum, with ωB97M-V's solvation energy added: Hartree–Fock in quadruple zeta, MP2's correlation extrapolated from triple and quadruple zeta (both by PySCF), and Psi4's DLPNO-CCSD(T) less its local MP2 in triple zeta, with its normal cut-offs, but for a tight one on pairs and looser ones on triples. The bases are jun-cc-pV(n+d)Z for H, B to F and Al to Cl, cc-pwCVnZ for the d block, and aug-cc-pwCVnZ less its highest diffuse shell for the heavier p block, with core potentials from Cu on. The d block's outer cores and the heavier p block's d shells are correlated, and other cores are frozen. On 14 small reactions of ours, the local approximation was 0.014 eV (0.6% of their mean size) from canonical CCSD(T) on average, and at most 0.04 eV (3%), and bound every complex a little too weakly.", "water": "With outer waters, a water molecule's chemical potential is the step from (H₂O)₁₂ to (H₂O)₁₃, by the means of about 16 searches of each. Without them, it's that of one molecule in the continuum, at 55.34 mol/L.", "properties": "Charges, spins and Wiberg's bond orders are of ωB97M-V's orbitals in SMD, in intrinsic atomic orbitals that are built on the free atoms' Hartree–Fock orbitals. The frontier levels are that calculation's too, where the lowest empty one is often a diffuse state, and the dipole is about the centre of mass.", "tests": "Of 464 species that were searched again with twice the starts, 13 came out over 14 kJ/mol lower with outer waters, which is 2.5 powers of ten in a constant, and 13 as much higher. The largest fall was 25 kJ/mol. Of 925 searches of outer waters on ions that had several, 1 ended over 25 kJ/mol above their middle one, or the lower of two. Such a stray is left out, but wouldn't be noticed in a complex with a ligand, which nearly always has only one. In 189 reactions with no outer waters, ωB97M-V/def2-QZVPPD was 2.9 kJ/mol from the main method on average (4.2% of their free energies' mean size). In 189 reactions with no outer waters, ωB97M-V by Psi4 was 0.9 kJ/mol from the main method on average (1.3% of their free energies' mean size).", "runs": "The runs below include those on rival forms, whose warnings needn't apply to the forms that are used."}, "results": [{"model": "with 12 outer waters", "equation": "[Ga(H₂O)₆]³⁺ + C₃H₆NO₂⁻ ⇌ [Ga(C₃H₆NO₂)(H₂O)₄]²⁺ + 2 H₂O", "known_error": "Against 553 binding constants that were measured, or follow from measured constants, ωB97M-V's values with 12 outer waters were 2.5 powers of ten off on average (50% of their mean size), with a mean error of +1.8. The other methods' average misses were: PBE0-D3(BJ) 3.3, r²SCAN-D4 2.9, CCSD(T) 2.5 (on 131). Between like-charged cases that differ only in the ion or the ligand, the 2741 changes were off by 67% of their measured mean size, and 92% of the 1754 of a power of ten or more had the right sign. Within one oxidation state, the 2708 changes were off by 67% of their measured mean size, and 92% of the 1736 of a power of ten or more had the right sign. The check of ωB97M-V, whose marks were 2 powers of ten, 50% and 85%, was missed. For the 172 with a ligand that we class, like this one, as binding by two donors, the mean error was +2.3, with a standard deviation of 1.8. For the 51 with this case's charges, the mean error was +0.3, with a standard deviation of 2.1. For the 7 with this ion, the mean error was +3.3, with a standard deviation of 3.2. For the 2 with this ligand, the mean error was +3.1.", "scatter": "Independent searches of one solute's outer waters scatter by about 6 kJ/mol, which here is a standard deviation of about 1.3 in the value.", "log₁₀ K of binding": {"ωB97M-V": 10.9, "PBE0-D3(BJ)": 12.6, "r²SCAN-D4": 10.1, "CCSD(T)": 13.3}, "agreement": "The 4 methods agree in sign, and span 3.2, or 29% of ωB97M-V's value. They share the structures and the model of the water, whose errors aren't in that spread."}, {"model": "with no outer waters", "equation": "[Ga(H₂O)₆]³⁺ + C₃H₆NO₂⁻ ⇌ [Ga(C₃H₆NO₂)(H₂O)₄]²⁺ + 2 H₂O", "known_error": "Against 553 binding constants that were measured, or follow from measured constants, ωB97M-V's values with no outer waters were 9.3 powers of ten off on average (185% of their mean size), with a mean error of +9.3. The other methods' average misses were: PBE0-D3(BJ) 10.0, r²SCAN-D4 10.1, LC-ωPBE-D3(BJ) 10.4, CCSD(T) 9.1 (on 188). Between like-charged cases that differ only in the ion or the ligand, the 2741 changes were off by 121% of their measured mean size, and 93% of the 1754 of a power of ten or more had the right sign. Within one oxidation state, the 2708 changes were off by 120% of their measured mean size, and 93% of the 1736 of a power of ten or more had the right sign. The check of ωB97M-V, whose marks were 2 powers of ten, 50% and 85%, was missed. For the 172 with a ligand that we class, like this one, as binding by two donors, the mean error was +9.8, with a standard deviation of 4.6. For the 51 with this case's charges, the mean error was +10.5, with a standard deviation of 5.4. For the 7 with this ion, the mean error was +16.2, with a standard deviation of 8.6. For the 2 with this ligand, the mean error was +9.5.", "log₁₀ K of binding": {"ωB97M-V": 22.1, "PBE0-D3(BJ)": 23.1, "r²SCAN-D4": 22.1, "LC-ωPBE-D3(BJ)": 23.8, "CCSD(T)": 24.5}, "agreement": "The 5 methods agree in sign, and span 2.4, or 11% of ωB97M-V's value. They share the structures and the model of the water, whose errors aren't in that spread.", "in_another_continuum": {"ωB97M-V in C-PCM": 30.5}}], "free_energy's_parts_kJ_per_mol": {"ωB97M-V energy in a vacuum": -1282.3, "ωB97M-V SMD solvation": 1169.2, "B3LYP-D4 nuclear motion, with spin and symmetry": -13.1, "total with no outer waters": -126.2, "ωB97M-V change to the model with outer waters": 63.8, "total with 12 outer waters": -62.4}, "species": [{"species": "[Ga(H₂O)₆]³⁺", "spin": "singlet", "coordination_number": 6, "shape": "octahedral", "bonds_to_the_centre": [{"donor": "H₂O", "B3LYP-D4_lengths_Å": [1.991, 1.992, 1.993, 1.997, 1.997, 1.997], "ωB97M-V_bond_orders": [0.4, 0.4, 0.4, 0.41, 0.41, 0.41]}], "ωB97M-V_charges_e": {"Ga": 1.45, "H₂O, on average": 0.26}, "most_positive_proton": {"on": "O", "ωB97M-V_charge_e": 0.459, "B3LYP-D4_bond_length_Å": 0.974}, "ωB97M-V_levels_eV": {"highest filled": -13.334, "lowest empty": 0.024}, "ωB97M-V_dipole_D": 5.44, "ωB97M-V_SMD_solvation_energy_kJ_per_mol": -2002.0, "CCSD_T1_diagnostic": 0.0099, "B3LYP-D4_zero_point_energy_kJ_per_mol": 399.4, "symmetry_number": 24, "searched": {"relaxations by the learned potential": 264, "constitutions ranked by DFT": 7, "forms that DFT began to relax": 4}, "its_clusters_with_outer_waters": [{"hydrogen_bonds_given_to_the_outer_waters": 12, "hydrogen_bonds_taken_from_them": 1, "ωB97M-V_charge_on_them_e": 1.03, "B3LYP-D4_bonds_to_the_centre_Å": {"H₂O": [1.981, 1.985, 1.989, 1.994, 2.031, 2.034]}, "ωB97M-V_chemical_potential_less_that_with_no_outer_waters_kJ_per_mol": -91.6}, {"hydrogen_bonds_given_to_the_outer_waters": 12, "hydrogen_bonds_taken_from_them": 2, "ωB97M-V_charge_on_them_e": 1.04, "B3LYP-D4_bonds_to_the_centre_Å": {"H₂O": [1.981, 1.982, 1.991, 1.997, 2.013, 2.026]}, "ωB97M-V_chemical_potential_less_that_with_no_outer_waters_kJ_per_mol": -92.7}, {"hydrogen_bonds_given_to_the_outer_waters": 12, "hydrogen_bonds_taken_from_them": 1, "ωB97M-V_charge_on_them_e": 1.04, "B3LYP-D4_bonds_to_the_centre_Å": {"H₂O": [1.988, 1.988, 1.991, 1.993, 2.008, 2.031]}, "ωB97M-V_chemical_potential_less_that_with_no_outer_waters_kJ_per_mol": -103.5}]}, {"species": "C₃H₆NO₂⁻", "spin": "singlet", "most_positive_proton": {"on": "N", "ωB97M-V_charge_e": 0.291, "B3LYP-D4_bond_length_Å": 1.022}, "ωB97M-V_most_negative_donor's_charge_e": -0.79, "ωB97M-V_levels_eV": {"highest filled": -9.095, "lowest empty": 1.22}, "ωB97M-V_dipole_D": 9.44, "ωB97M-V_SMD_solvation_energy_kJ_per_mol": -305.9, "CCSD_T1_diagnostic": 0.0151, "B3LYP-D4_zero_point_energy_kJ_per_mol": 247.6, "symmetry_number": 1, "searched": {"relaxations by the learned potential": 176, "constitutions ranked by DFT": 1, "forms that DFT began to relax": 3}, "its_clusters_with_outer_waters": [{"hydrogen_bonds_given_to_the_outer_waters": 0, "hydrogen_bonds_taken_from_them": 6, "ωB97M-V_charge_on_them_e": -0.46, "ωB97M-V_chemical_potential_less_that_with_no_outer_waters_kJ_per_mol": -16.1}, {"hydrogen_bonds_given_to_the_outer_waters": 0, "hydrogen_bonds_taken_from_them": 7, "ωB97M-V_charge_on_them_e": -0.47, "ωB97M-V_chemical_potential_less_that_with_no_outer_waters_kJ_per_mol": -20.1}, {"hydrogen_bonds_given_to_the_outer_waters": 0, "hydrogen_bonds_taken_from_them": 5, "ωB97M-V_charge_on_them_e": -0.43, "ωB97M-V_chemical_potential_less_that_with_no_outer_waters_kJ_per_mol": -13.7}]}, {"species": "[Ga(C₃H₆NO₂)(H₂O)₄]²⁺", "spin": "singlet", "coordination_number": 6, "shape": "octahedral", "opposite_each_other": ["H₂O and H₂O", "H₂O and amine N of C₃H₆NO₂", "H₂O and carboxyl O of C₃H₆NO₂"], "bonds_to_the_centre": [{"donor": "carboxyl O of C₃H₆NO₂", "B3LYP-D4_lengths_Å": [1.932], "ωB97M-V_bond_orders": [0.48]}, {"donor": "amine N of C₃H₆NO₂", "B3LYP-D4_lengths_Å": [2.025], "ωB97M-V_bond_orders": [0.45]}, {"donor": "H₂O", "B3LYP-D4_lengths_Å": [2.015, 2.027, 2.045, 2.047], "ωB97M-V_bond_orders": [0.4, 0.38, 0.37, 0.37]}], "ωB97M-V_charges_e": {"Ga": 1.37, "C₃H₆NO₂": -0.34, "H₂O, on average": 0.24}, "most_positive_proton": {"on": "O", "ωB97M-V_charge_e": 0.456, "B3LYP-D4_bond_length_Å": 0.974}, "ωB97M-V_levels_eV": {"highest filled": -10.46, "lowest empty": 0.224}, "ωB97M-V_dipole_D": 24.26, "ωB97M-V_SMD_solvation_energy_kJ_per_mol": -1077.0, "CCSD_T1_diagnostic": 0.0127, "B3LYP-D4_zero_point_energy_kJ_per_mol": 525.0, "symmetry_number": 1, "searched": {"relaxations by the learned potential": 660, "constitutions ranked by DFT": 72, "forms that DFT began to relax": 15}, "other_forms": [{"form": "[Ga(C₃H₇NO₂)(OH)(H₂O)₄]²⁺", "spin": "singlet", "shape": "octahedral", "donors": {"carboxyl O of C₃H₇NO₂": 1, "OH": 1, "H₂O": 4}, "the_ligands'_movable_protons_are_on": {"amine N": 1}, "free_energy_above_it_with_no_outer_waters_kJ_per_mol": {"ωB97M-V": 4.7, "PBE0-D3(BJ)": 4.2, "r²SCAN-D4": -4.6, "LC-ωPBE-D3(BJ)": 9.7}}, {"form": "[Ga(C₃H₇NO₂)(OH)(H₂O)₃]²⁺", "spin": "singlet", "shape": "octahedral", "donors": {"carboxyl O of C₃H₇NO₂": 2, "OH": 1, "H₂O": 3}, "the_ligands'_movable_protons_are_on": {"amine N": 1}, "free_energy_above_it_with_no_outer_waters_kJ_per_mol": {"ωB97M-V": 15.5, "PBE0-D3(BJ)": 18.7, "r²SCAN-D4": 11.7, "LC-ωPBE-D3(BJ)": 20.2}}], "B3LYP-D4_harmonic_wavenumbers_cm⁻¹": "62i 52i 54 61 95 113 140 147 170 173 189 199 211 232 236 269 289 312 327 373 378 402 412 458 477 492 504 534 584 629 682 716 722 735 759 786 866 938 1022 1084 1131 1164 1235 1298 1360 1375 1392 1442 1449 1573 1586 1596 1599 1600 1690 3042 3079 3129 3152 3455 3525 3711 3713 3719 3723 3786 3786 3790 3793", "B3LYP-D4_atoms_Å": "Ga 0.000 0.000 0.000; N 1.145 -0.910 1.400; C 1.678 0.128 2.329; C 3.048 -0.241 2.881; C 1.640 1.508 1.644; O 0.882 1.614 0.593; O 2.265 2.454 2.119; H 0.636 -1.631 1.921; H 1.918 -1.394 0.929; H 0.953 0.209 3.155; H 2.994 -1.208 3.401; H 3.787 -0.314 2.068; H 3.388 0.519 3.597; O 1.391 -0.326 -1.467; O -0.924 -1.692 -0.628; O -1.538 0.220 1.330; O -1.079 1.108 -1.291; H 1.161 0.006 -2.352; H 1.710 -1.237 -1.591; H -0.712 -1.995 -1.529; H -1.894 -1.716 -0.545; H -1.866 -0.580 1.778; H -2.322 0.688 0.995; H -0.663 1.938 -1.587; H -1.409 0.657 -2.088", "forms_compared_with_outer_waters": {"about": "Each is from its own search, and as DFT left it. Their free energies are by ωB97M-V and the learned potential's vibrations, and are unsure by about 10 kJ/mol. ", "forms": [{"form": "[Ga(C₃H₆NO₂)(H₂O)₄]²⁺", "spin": "singlet", "shape": "octahedral", "donors": {"amine N of C₃H₆NO₂": 1, "carboxyl O of C₃H₆NO₂": 1, "H₂O": 4}, "free_energy_kJ_per_mol": 0}, {"form": "[Ga(C₃H₇NO₂)(OH)(H₂O)₄]²⁺", "spin": "singlet", "shape": "octahedral", "donors": {"carboxyl O of C₃H₇NO₂": 1, "OH": 1, "H₂O": 4}, "the_ligands'_movable_protons_are_on": {"amine N": 1}, "free_energy_kJ_per_mol": 23}]}, "its_clusters_with_outer_waters": [{"hydrogen_bonds_given_to_the_outer_waters": 8, "hydrogen_bonds_taken_from_them": 2, "ωB97M-V_charge_on_them_e": 0.67, "B3LYP-D4_bonds_to_the_centre_Å": {"carboxyl O of C₃H₆NO₂": [1.981], "amine N of C₃H₆NO₂": [2.063], "H₂O": [1.977, 2.005, 2.006, 2.034]}, "ωB97M-V_chemical_potential_less_that_with_no_outer_waters_kJ_per_mol": -66.8}], "the_first_cluster's_B3LYP-D4_atoms_Å": "Ga 0.000 0.000 0.000; N 0.960 -0.451 1.769; C 1.845 0.668 2.186; C 3.324 0.311 2.022; C 1.503 1.941 1.396; O 0.722 1.807 0.370; O 1.981 3.022 1.744; H 0.251 -0.627 2.485; H 1.491 -1.321 1.673; H 1.646 0.902 3.241; H 3.565 -0.566 2.640; H 3.560 0.082 0.972; H 3.952 1.150 2.351; O 1.724 -0.464 -0.975; O -0.629 -1.895 -0.194; O -1.670 0.494 0.993; O -0.782 0.512 -1.742; H 2.044 0.229 -1.626; H 1.699 -1.341 -1.431; H -0.030 -2.433 -0.779; H -1.562 -2.022 -0.535; H -2.367 -0.201 1.193; H -2.148 1.333 0.683; H -0.456 1.327 -2.216; H -1.767 0.427 -1.914; O 0.115 2.708 -2.961; H -0.145 3.368 -2.270; H -0.298 2.988 -3.792; O -0.566 3.954 -0.674; H -0.255 4.814 -0.353; H -0.009 3.273 -0.219; O -4.923 2.222 -1.450; H -5.141 2.898 -2.112; H -5.766 2.007 -1.020; O -3.314 0.175 -2.349; H -3.936 0.877 -2.048; H -3.382 0.141 -3.335; O -1.139 1.551 3.600; H -1.977 1.939 3.893; H -1.334 1.196 2.708; O -2.837 2.719 0.339; H -2.137 3.269 -0.080; H -3.552 2.617 -0.325; O -3.435 0.112 -5.081; H -2.561 -0.050 -5.472; H -3.996 -0.592 -5.441; O -3.138 -2.144 -1.020; H -3.311 -1.340 -1.580; H -3.427 -2.915 -1.530; O -3.568 -1.263 1.516; H -3.555 -1.745 0.656; H -3.303 -1.915 2.182; O 1.237 -3.000 -1.756; H 1.819 -3.699 -1.357; H 1.023 -3.293 -2.654; O 2.831 -4.803 -0.518; H 2.368 -5.621 -0.275; H 3.591 -5.102 -1.043; O 2.546 1.476 -2.571; H 1.732 1.976 -2.814; H 2.938 1.196 -3.412"}], "run_times": ["a search by a learned potential (OrbMol-v2, with a cheap continuum), with single points by B3LYP-D4 in C-PCM water in PySCF, 3 runs (3 to 22 atoms): 18 to 231 s each on 8 vCPUs (AMD EPYC).", "relaxation of the likeliest forms by B3LYP-D4 in C-PCM water, in PySCF, 4 runs (19 to 28 atoms): 287 to 1,128 s each on 8 vCPUs (AMD EPYC, Intel Xeon).", "a search by a learned potential (OrbMol-v2, with a cheap continuum), with single points and forces by B3LYP-D4 in C-PCM water in PySCF (22 atoms): 124 s on 8 vCPUs (Intel Xeon).", "relaxation of the likeliest forms by B3LYP-D4 in C-PCM water, in PySCF, 2 runs (3 to 12 atoms): 17 to 123 s each on 4 vCPUs (AMD EPYC).", "vibrations by B3LYP-D4 in C-PCM water, in PySCF, 2 runs (3 to 12 atoms): 5 to 163 s each on 4 vCPUs (AMD EPYC, Intel Xeon).", "def2-TZVPD single points in PySCF, in four functionals in SMD water, and in ωB97M-V also in C-PCM and a vacuum, 9 runs (3 to 25 atoms): 11 to 862 s each on 4 vCPUs (AMD EPYC, Intel Xeon).", "vibrations by B3LYP-D4 in C-PCM water, in PySCF, 4 runs (19 to 28 atoms): 291 to 1,416 s each on 16 vCPUs (Intel Xeon).", "a search of outer waters by a learned potential (OrbMol-v2, with a cheap continuum), 8 runs (48 to 64 atoms): 715 to 1,502 s each on 32 vCPUs (AMD EPYC, Intel Xeon).", "relaxation with outer waters by B3LYP-D4 in C-PCM water, in PySCF, 7 runs (48 to 61 atoms): 625 to 2,009 s each on 16 vCPUs (AMD EPYC, Intel Xeon).", "vibrations with outer waters by B3LYP-D4 in C-PCM water, in PySCF, 12 runs (48 to 61 atoms): 1,542 to 2,632 s each on 32 vCPUs (AMD EPYC, Intel Xeon).", "def2-TZVPD single points in PySCF, in three functionals in SMD water, 6 runs (48 to 55 atoms): 657 to 1,044 s each on 16 vCPUs (AMD EPYC, Intel Xeon).", "a search by a learned potential (OrbMol-v2, with a cheap continuum), with single points and forces by B3LYP-D4 in C-PCM water in PySCF, 3 runs (28 atoms): 425 to 708 s each on 16 vCPUs (AMD EPYC, Intel Xeon).", "def2-TZVPD single points in PySCF, in four functionals in SMD water, and in ωB97M-V also in C-PCM and a vacuum, 7 runs (28 atoms): 550 to 719 s each on 8 vCPUs (AMD EPYC).", "relaxation with outer waters by B3LYP-D4 in C-PCM water, in PySCF (64 atoms): 660 s on 32 vCPUs (AMD EPYC).", "def2-TZVPD single points in PySCF, in three functionals in SMD water, 2 runs (61 to 64 atoms): 976 to 1,009 s each on 32 vCPUs (AMD EPYC, Intel Xeon)."]}